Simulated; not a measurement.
{"formula": "CsAgBeF4", "space_group": "P2_1/m", "property": "refractive index and optical absorption", "method": {"name": "r²SCAN by independent particles, moved to HSE06's gap, without excitons, local fields, phonons or spin–orbit coupling", "program": "dft", "known_error": "In our tests on 54 crystals with direct gaps over 1.2 eV, it missed the refractive index measured below the gap by 3% on average, while Abbe numbers were about a quarter too high, and absorption near the edge was often only half the measured."}, "notes": ["The onsets rest on HSE06's gap, which is too narrow in such halides, and leave out excitons, which lower a real edge and so take back part of that error. In our tests on five, that gap lay from 1.5 eV under the measured edge of absorption to 0.3 above it.", "The remaining notes are on the crystal's structure and ground state.", "r²SCAN puts Cu's and Ag's filled d levels too high, so such a compound's gap is typically 1 to 2 eV too narrow, and can close."], "caution": "Some of these results are doubtful; see the notes after them.", "values": {"refractive_index_at_long_wavelengths": 1.53, "electronic_permittivity": 2.33, "refractive_index_at_589_nm": 1.54, "refractive_index_at_589_nm_by_polarisation": {"at 8° from c": 1.53, "along b": 1.54, "nearly perpendicular to the bc plane": 1.54}, "birefringence_at_long_wavelengths": 0.01, "birefringence_at_589_nm": 0.012, "abbe_number": 71, "onset_of_direct_absorption_at_1_per_μm_eV": 5.52, "onset_above_band_gap_eV": 0.85, "onset_of_direct_absorption_at_10_per_μm_eV": 7.52, "direct_absorption_at_589_nm_per_μm": 0, "efficiency_of_an_ideal_solar_cell_0.5_μm_thick_by_direct_absorption_percent": 0.0}, "structure": {"cell": {"a": 5.132, "b": 5.587, "c": 7.928, "beta": 97.2}, "sites": [["Cs", "2e", 0.2402, 0.25, 0.1212], ["Ag", "2e", 0.8202, 0.25, 0.4892], ["Be", "2e", 0.3521, 0.25, 0.6931], ["F", "2e", 0.3054, 0.25, 0.4945], ["F", "2e", 0.6515, 0.25, 0.7526], ["F", "4f", 0.2268, 0.021, 0.7583]], "relaxed_in": "r²SCAN", "starting_structure": "a calculated one from the Alexandria database"}, "ground_state": {"method": "r²SCAN", "program": "dft", "energy_above_hull_meV_per_atom": 1, "magnetic_order": "none"}, "notes_on_the_results": {"notes": ["Every transition is moved up by 1.51 eV, which makes the least direct gap 5.05 eV, as in HSE06. The band gap in HSE06 is 4.67 eV, and without phonons nothing is absorbed between the two.", "The transition across r²SCAN's least direct gap, at Γ, is weak: its Kane energy 2|p|²/m is 0.04 eV, as a mean over polarisations. That is summed over the 3 transitions within about 0.03 eV of the lowest. The first transition at that point whose mean Kane energy is 1 eV or more lies 2.22 eV higher.", "Direct absorption that is under 1 per μm, but can still matter in a thick piece, begins at the least direct gap of 5.05 eV.", "Some polarisation reaches 1 per μm at 5.44 eV, and at 6.22 eV all of them do, a spread of 0.78 eV. The first polarisation lies at 3° from a and the last perpendicular to the ab plane, 87° apart.", "Up to 12 eV, the mean ε₂, smoothed by 0.1 eV, has a peak of 1.5 at 11.5 eV.", "Spin–orbit coupling, which is left out, narrows the band gap by 0.07 eV, and may move the onsets by as much."]}, "run_times": {"this_property": ["HSE06 single point with band energies (14 atoms, 24 k-points, bands at 4 k-points): 20 s on 16 vCPUs (Intel Xeon).", "r²SCAN single point with independent-particle optics (14 atoms, 80 k-points, 40-point k-mesh for the optics, 105 bands, k·p interpolation between the k-points): 39 s on 4 vCPUs (AMD EPYC).", "r²SCAN single point with independent-particle optics (14 atoms, 80 k-points, 1 k-point for the optics, 27 empty bands): 13 s on 4 vCPUs (AMD EPYC).", "Together these used 8.8 vCPU-minutes."]}}